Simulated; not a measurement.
{"formula": "K3Mn2USe6", "space_group": "C2/m", "property": "electric field gradients and quadrupole couplings", "method": {"name": "r²SCAN+rVV10", "program": "dft", "known_error": "In our tests on 74 crystals, none a known magnet or with a U, 83 quadrupole couplings lay typically 10% from the measured ones, but small ones can be far off, and in four salts with nearly degenerate d orbitals Fe's Mössbauer splittings were mostly 1.6 to 3 times too large."}, "notes": ["The gradients are for atoms at rest. Vzz is the tensor's principal value of largest size. A coupling is the size of eQVzz/h, for the isotope's tabulated quadrupole moment Q (Stone, IAEA, INDC(NDS)-0833, 2021). A site's number counts its element's sites in the structure's order.", "Spin–orbit coupling is left out, which can move the gradients at and beside U. In our tests it moved some heavy elements' by next to nothing, and Bi's in Bi₂Se₃ by over half.", "The gradients are those of the magnetic state, whose order, uneven filling of the orbitals or slight distortion can give a site a gradient or an asymmetry that the structure's symmetry forbids. Where it makes a site's atoms differ, the largest is given. An NQR line leaves out the hyperfine field of that order, which would split it.", "The remaining notes are on the crystal's structure and ground state.", "A partly filled 5f shell has several states in r²SCAN, and a calculation can end in one that is up to 0.1 eV per atom above the lowest, with another gap and another ranking of the magnetic orders.", "The ground state's moments on uranium are the spins alone, without the orbital moments that spin–orbit coupling brings. The real moments on uranium, and their order, may be quite different, or they may vanish.", "r²SCAN puts the filled 5f levels of uranium too high and the empty ones too low, so the real gap may be much wider than r²SCAN's.", "r²SCAN+rVV10 can choose the wrong magnetic order, or give one to a crystal that really has none."], "caution": "The crystal's structure or ground state is in some doubt; see the notes after the results.", "structure": {"cell": {"a": 6.942, "b": 12.024, "c": 7.896, "beta": 107.03}, "sites": [["K", "2a", 0, 0, 0], ["K", "4g", 0, 0.3326, 0], ["Mn", "4h", 0, 0.1665, 0.5], ["U", "2d", 0, 0.5, 0.5], ["Se", "4i", 0.2305, 0, 0.6989], ["Se", "8j", 0.2342, 0.332, 0.6988]], "relaxed_in": "r²SCAN+rVV10", "starting_structure": "a calculated one from the Alexandria database"}, "values": {"sites": {"K1": {"Vzz_1e21_V_per_m2": -2.12, "asymmetry": 0.04, "isotope": "39K", "quadrupole_coupling_size_MHz": 3.08, "highest_NQR_line_MHz": 1.54}, "K2": {"Vzz_1e21_V_per_m2": -2.11, "asymmetry": 0.03, "isotope": "39K", "quadrupole_coupling_size_MHz": 3.08, "highest_NQR_line_MHz": 1.54}, "Mn": {"Vzz_1e21_V_per_m2": 0.65, "asymmetry": 0.02, "Vzz_axis": "at 57° to its shortest bond (to Se)", "isotope": "55Mn", "quadrupole_coupling_size_MHz": 5.17, "highest_NQR_line_MHz": 1.55}, "U": {"Vzz_1e21_V_per_m2": null}, "Se1": {"Vzz_1e21_V_per_m2": -3.46, "asymmetry": 0.54}, "Se2": {"Vzz_1e21_V_per_m2": -3.47, "asymmetry": 0.53}}}, "ground_state": {"method": "r²SCAN+rVV10", "program": "dft", "energy_above_hull_meV_per_atom": 18, "magnetic_order": "ferromagnetic", "kind_of_order_is_decided_in_this_method": false}, "notes_on_the_results": {"notes": ["In 10²¹ V/m², Vzz comes out as +5.45 (asymmetry 0.00) at U. That isn't given as a value, since the f shell may be partly filled, and this calculation can't be relied on for which of its orbitals are filled.", "By Löwdin's projections, Mn's d orbitals hold 5.32 electrons, and dxy + dx²−y² − (dxz + dyz)/2 − dz² is +0.02, with z along the axis of Vzz. These counts move charge from anions to cations, so they compare only between sites with like neighbours, and to about 0.03 electron. A positive imbalance makes Vzz more positive, but uneven p orbitals, which aren't counted, often outweigh it.", "The remaining notes are on the crystal's structure and ground state.", "The magnetic order is undecided, since the lowest states are too close to rank with confidence.", "The gap depends on the order: in r²SCAN+rVV10 and on the same k-points, another state, with opposed spins and no net moment, has a gap that is 0.15 eV wider."]}, "run_times": {"this_property": ["r²SCAN+rVV10 single point with electric field gradients (12 atoms, 162 k-points, spin-polarised): 63 s on 16 vCPUs (Intel Xeon).", "r²SCAN+rVV10 single point (12 atoms, 162 k-points, spin-polarised): 55 s on 16 vCPUs (Intel Xeon).", "Together these used 31 vCPU-minutes."]}}